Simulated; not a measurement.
{"formula": "IrInGa2", "space_group": "Cmcm", "property": "orbital make-up of the electronic states", "method": {"name": "r²SCAN, with Löwdin's projections of the states", "program": "our DFT code", "known_error": "In our tests on 61 crystals, our DFT code and VASP agreed within 0.05 eV on a centre and 1 point on a share nine times in ten, but another choice of orbitals often changes a share by 10 to 60% of itself, and typically moves a centre by 0.1 eV, or by 0.3 for an early metal's d and 0.7 for a metal's p."}, "notes": ["Our DFT code projects the states on free atoms' orbitals, made orthogonal by Löwdin's method, and our own script averages over energy, so counts and shares are approximate.", "A shell's centre is the mean energy of the middle 80% of its filled states, over all its element's atoms, and its marks are the means around their 10% and 90% points. Its count includes its share of the bonds, so a formally empty shell has one too.", "Energies are from the Fermi level, and states are counted down to −12 eV, or −17 for In 5s, In 5p, Ga 4s and Ga 4p. A shell may have gaps between its marks, so its centre is a mean and needn't be a level. Weight in a distant band can pull a mark far out, and the centre too.", "Densities of states are of both spins, and are converged to about 5%, except beside narrow peaks and in dips. Those at the Fermi level are averaged over about 0.1 eV, so beside a steep edge they take in its tail.", "The rest of the states lies in shells that aren't named, such as most elements' outer s, or in no orbital, as between the atoms. Most metals' empty p shells aren't projected on, so their neighbours' counts and shares take in part of that weight.", "These states are calculated without spin–orbit coupling, which would split In 5p and Ir 5d."], "structure": {"cell": {"a": 3.751, "b": 9.351, "c": 8.013}, "sites": [["Ir", "4c", 0, 0.2245, 0.25], ["In", "4c", 0, 0.9412, 0.25], ["Ga", "8f", 0, 0.3527, 0.5429]], "relaxed_in": "r²SCAN", "starting_structure": "a calculated one from the Alexandria database"}, "values": {"filled_shells": {"Ir 5d": {"electrons_per_atom": 8.1, "centre_eV": -3.1, "lower_mark_eV": -5.3, "upper_mark_eV": -1.3}, "In 5s": {"electrons_per_atom": 1.1, "centre_eV": -5.59, "lower_mark_eV": -9.4, "upper_mark_eV": -1.4}, "In 5p": {"electrons_per_atom": 1.7, "centre_eV": -4.47, "lower_mark_eV": -9.3, "upper_mark_eV": -1.2}, "Ga 4s": {"electrons_per_atom": 1.1, "centre_eV": -6.56, "lower_mark_eV": -10.1, "upper_mark_eV": -2.3}, "Ga 4p": {"electrons_per_atom": 2.1, "centre_eV": -4.01, "lower_mark_eV": -8.6, "upper_mark_eV": -0.7}}, "states_at_the_fermi_level_per_eV_per_atom": 0.29, "mean_states_per_eV_per_atom_in_ranges_from_the_fermi_level": {"−1.5 to 0 eV": 0.42, "−0.3 to 0 eV": 0.3, "0 to 0.3 eV": 0.29, "0 to 1.5 eV": 0.27}, "shares_at_the_fermi_level_percent": {"Ga 4p": 46, "Ir 5d": 26, "In 5p": 11, "In 5s": 6, "Ga 4s": 6, "the rest": 6}, "states_at_the_fermi_level_per_eV_per_atom_of_its_element": {"Ir 5d": 0.31, "In 5s": 0.067, "In 5p": 0.13, "Ga 4s": 0.032, "Ga 4p": 0.27}}, "ground_state": {"method": "r²SCAN", "program": "our DFT code", "energy_above_hull_meV_per_atom": 29, "magnetic_order": "none"}, "notes_on_the_results": {"notes": ["Within 1.5 eV of the Fermi level the density of states, per eV and atom and averaged over about 0.1 eV, is highest (0.63) at −1.10 eV. Within 1.5 eV of the Fermi level it is lowest (0.21) at +1.10 eV."]}, "run_times": {"this_property": ["Our DFT code, r²SCAN single point with density of states (8 atoms, 500 k-points, 2,888-point k-mesh for the density of states): 26 s on 16 vCPUs (AMD EPYC)."]}}